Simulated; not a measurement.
{"material": "amorphous Ni₅₆Co₂₉Si₁₅", "nominal_atomic_percent": {"Co": 29.0, "Ni": 56.0, "Si": 15.0}, "how_its_cells_were_made": "The learned potential PET-OMat-S 1.0 cooled 6 melts of about 100 atoms (starting temperature 1800 to 2100 K) at 19 to 59 K/ps, with its pressure corrected to DFT's, to 45% of their starting temperature, and then to 300 K in a few ps. VASP, in r²SCAN at one k-point, with collinear spin from a ferromagnetic start, then relaxed each glass's atoms and volume at 0 K. So fast a quench leaves more disorder than a real glass has, and the composition may really crystallise or unmix.", "cell": "Number 3 of 5. One cell's values scatter about the glass's.", "atoms_in_the_cell": {"Co": 30, "Ni": 57, "Si": 15}, "structure": {"method": "A learned potential's quench, relaxed in r²SCAN by VASP.", "cubic_cell_side_angstrom": 10.35, "positions_angstrom": {"Co": [[6.53, 1.12, 6.35], [8.29, 2.64, 9.24], [9.33, 5.03, 2.03], [4.77, 6.18, 1.88], [4.47, 6.79, 8.1], [1.63, 3.5, 9.86], [2.36, 3.73, 7.67], [1.25, 4.47, 5.61], [6.19, 10.07, 0.73], [10.34, 3.01, 7.89], [7.59, 4.74, 4.76], [8.74, 0.82, 7.8], [2.48, 6.07, 6.99], [2.32, 1.55, 8.54], [0.89, 2.99, 1.77], [8.34, 0.55, 10.3], [1.82, 6.96, 4.69], [4.18, 0.41, 9.7], [3.12, 8.81, 8.36], [4.48, 4.48, 7.7], [7.72, 0.79, 2.23], [9.82, 1.41, 3.38], [0.65, 0.44, 7.43], [1.06, 5.78, 0.54], [2.8, 9.55, 1.36], [9.98, 2.15, 5.83], [7.62, 8.9, 9.35], [5.14, 5.5, 9.98], [10.03, 8.22, 4.86], [0.11, 1.56, 9.7]], "Ni": [[5.28, 8.51, 9.48], [8.69, 8.84, 1.11], [9.95, 9.42, 9.3], [3.65, 7.97, 6.15], [0.79, 8.23, 0.71], [9.78, 5.96, 4.45], [6.73, 7.36, 0.79], [7.55, 3.42, 2.49], [7.79, 2.27, 4.59], [7.34, 4.6, 0.16], [9.51, 8.9, 7.0], [2.45, 7.13, 2.21], [5.73, 2.09, 3.16], [5.98, 7.48, 6.5], [8.53, 4.99, 8.35], [4.46, 1.96, 7.46], [1.29, 4.98, 3.09], [7.64, 8.51, 4.95], [1.46, 8.65, 6.5], [6.33, 6.69, 4.24], [4.63, 10.21, 2.98], [2.32, 0.94, 3.0], [6.56, 5.16, 6.95], [0.26, 6.62, 6.61], [3.21, 7.46, 10.34], [2.05, 2.06, 6.1], [8.25, 6.74, 6.39], [8.32, 7.18, 2.9], [0.86, 0.17, 4.99], [0.59, 5.23, 8.5], [4.24, 7.77, 3.77], [2.85, 5.43, 9.29], [6.91, 6.72, 8.74], [5.26, 9.47, 5.32], [1.21, 7.51, 8.79], [4.2, 1.44, 4.89], [5.26, 3.86, 1.46], [7.88, 3.03, 6.93], [9.01, 6.59, 0.21], [7.18, 9.35, 7.14], [6.47, 2.14, 0.5], [1.13, 9.06, 3.06], [6.43, 0.86, 8.81], [4.5, 5.77, 5.6], [4.08, 3.01, 9.8], [5.79, 3.26, 5.73], [6.6, 8.81, 2.82], [5.41, 4.47, 3.72], [3.07, 0.03, 6.56], [9.11, 9.53, 3.27], [3.0, 4.61, 1.22], [2.3, 1.5, 0.63], [0.14, 0.28, 1.38], [9.64, 3.68, 3.93], [8.75, 0.21, 5.46], [9.78, 4.09, 10.3], [3.37, 3.17, 3.16]], "Si": [[9.09, 2.38, 1.26], [0.18, 7.03, 2.53], [3.6, 3.63, 5.55], [1.71, 9.97, 9.76], [6.93, 5.54, 2.25], [3.41, 5.53, 3.58], [2.93, 9.53, 4.45], [6.72, 0.28, 4.21], [4.73, 8.38, 1.5], [6.18, 3.29, 8.65], [9.26, 7.22, 8.46], [1.32, 2.66, 4.07], [4.33, 1.6, 1.49], [9.37, 4.6, 6.26], [5.01, 9.9, 7.57]]}}, "density": {"method": "The volume that VASP's r²SCAN gave after the learned potential's quench.", "known_error": "Against 31 measured amorphous metals it was 3% high on average, and its root-mean-square error in a change was 9%.", "g_per_cm3": 8.29}}